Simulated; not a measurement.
{"formula": "Fe2Co", "space_group": "I4/mmm", "property": "magnetic moments under pressure", "method": {"name": "r²SCAN, from cells of slightly less and more volume with the shape and atoms relaxed, at 0 K", "program": "dft", "known_error": "In our tests of r²SCAN on three strongly magnetic metals, the net moment's fall with pressure was within 12% of the measured one in two of them, but three times too small in YFe₂, and in 29 crystals whose d ln m/d ln V was 1 or more, another meta-GGA found no magnetic order in half, and typically differed by a factor of two in the rest."}, "notes": ["The remaining notes are on the crystal's structure and ground state.", "r²SCAN can give a metal moments that are too large, or that the real one lacks, and can choose the wrong order."], "structure": {"cell": {"a": 2.833, "c": 8.612}, "sites": [["Fe", "4e", 0, 0, 0.3367], ["Co", "2a", 0, 0, 0]], "relaxed_in": "r²SCAN", "starting_structure": "a calculated one from the Alexandria database"}, "values": {"log_moment_slope_with_log_volume": 0.36, "hydrostatic_bulk_modulus_GPa": 199}, "ground_state": {"method": "r²SCAN", "program": "dft", "energy_above_hull_meV_per_atom": 0, "magnetic_order": "ferromagnetic"}, "notes_on_the_results": {"notes": ["With 2% less and more volume (steps of 0.02 in ln V), and the shape and atoms relaxed, in the same magnetic order, the pressure changes by +4.14 and −3.82 GPa, which is a bulk modulus of 199 GPa. Each 1% of volume changes a by 0.33% and c by 0.34%.", "The integral of the spin density's size, which is 2.77 μB per atom, changes by −0.75% when squeezed and by +0.69% when stretched, so d ln m/d ln V is 0.36. The net moment changes by −0.035 and +0.029 μB per formula unit."]}, "run_times": {"this_property": ["r²SCAN relaxation in a fixed cell, 5 runs (3 atoms, 6,561 k-points, spin-polarised): from 9 s (1 step) to 13 s (3 steps) on 16 vCPUs (AMD EPYC), summing to 55 s."]}}